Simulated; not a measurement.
{"formula": "ScHfGa3", "space_group": "Cmcm", "property": "optical response and colour of a metal", "method": {"name": "r²SCAN", "program": "dft", "known_error": "In our tests on 21 metals, its reflectance near 633 nm missed the measured one by 4 percentage points in the median, but by 19 to 28 in copper, TiN and AuAl₂, and in an earlier test by 38 in VN."}, "notes": ["The spectrum is that of independent particles, without local fields or spin–orbit coupling. The free electrons' damping isn't calculated, but taken as 0.1 eV. The transitions between bands are smeared by 0.1 eV, and their lifetimes, which would smooth peaks and dips, are left out.", "A reflectance is a flat surface's at normal incidence, and the colour is that of its mirror reflection in daylight. They and ε are means over polarisations. The film is free-standing and has that mean ε, and the sunlight is AM1.5G. The sphere is far smaller than the wavelength, and a value for a range is a mean over photon energy.", "The lowest plasmon is taken as the first energy at which ε₁ rises through zero with an ε₂ under 2, or under 5 if that zero is sharp. The strongest peak of energy loss can lie far higher. Over 8 eV ε₁ often grazes zero, so the plasmon can be many eV wide, and another zero could have counted. Its energy hasn't been tested against measurement."], "structure": {"cell": {"a": 3.36, "b": 25.449, "c": 4.171}, "sites": [["Sc", "4c", 0, 0.0741, 0.25], ["Hf", "4c", 0, 0.7867, 0.25], ["Ga", "4c", 0, 0.3794, 0.25], ["Ga", "4c", 0, 0.4754, 0.25], ["Ga", "4c", 0, 0.6764, 0.25]], "relaxed_in": "r²SCAN", "starting_structure": "a calculated one from the Alexandria database"}, "values": {"unscreened_plasma_energy_of_free_electrons_eV": 4.41, "least_unscreened_plasma_energy_over_polarisations_eV": 3.08, "polarisation_of_plasmon_and_onset": "along a", "lowest_plasmon_eV": 15.86, "interband_onset_eV": null, "reflectance_percent": {"450 nm": 50, "550 nm": 49, "633 nm": 51, "650 nm": 52}, "permittivity_at_633_nm": {"ε1": 4.5, "ε2": 17}, "interband_ε2": {"0.5 eV": 45, "0.75 eV": 27, "1 eV": 24, "1.25 eV": 20, "1.5 eV": 20, "2 eV": 17, "3 eV": 16, "5 eV": 13}, "colour_CIELAB": {"L*": 76, "a*": 1, "b*": 0, "C*": 1}, "sunlight_absorbed_by_an_opaque_piece_percent": 45, "daylight_through_a_10_nm_film_percent": 25, "width_of_hyperbolic_range_eV": 0.0, "absorption_of_a_small_sphere_in_water_um2_per_um3": {"400 to 700 nm": 13, "700 to 1350 nm": 5.6}, "mean_interband_ε2_from_800_to_2500_nm": 25}, "ground_state": {"method": "r²SCAN", "program": "dft", "energy_above_hull_meV_per_atom": 37, "magnetic_order": "none"}, "notes_on_the_results": {"notes": ["The free electrons' plasma energy is 4.41 eV (6.1 along a, 3.1 along b and 3.5 along c). The plasmon is given for light polarised along a, where the crystal conducts best. That polarisation's ε₁ first rises through zero at 2.34 eV, but with an ε₂ of 14 that is too damped to count as a plasmon. The lowest zero that is sharp, or has little loss, is the plasmon at 15.86 eV.", "For light polarised along a, the ε₂ of the transitions between bands is already over 1 at 0.3 eV, the lowest energy that is looked at, so no onset is given. A clear window, in which it stays under 1 just above the plasmon, is looked for only where the plasmon lies under 5 eV.", "At 633 nm, by axis, ε is −5.5 + 15i along a, 7.6 + 19i along b and 11 + 18i along c. Depending on the polarisation, it reflects 57% along a, 48% along b and 47% along c, a contrast of 11 points by the unrounded values.", "The absorption of a small sphere of it in water has no strong, clear peak between 0.5 and 5 eV, but rises to 42 μm² per μm³ by 5 eV. The sphere's plasmon needs ε₁ near −3.5 and a small ε₂.", "From 0.89 eV to 2.34 eV, ε₁ is negative for one polarisation and positive for another, and that is the widest of several such stretches. But to count as hyperbolic it has to be larger in size than ε₂ in both, and no such range is 0.05 eV wide. Within that stretch it comes nearest at 1.76 eV, where ε is −8.7 + 19i along a, 8.5 + 20i along b and 11 + 18i along c."]}, "run_times": {"this_property": ["r²SCAN single point with independent-particle optics (10 atoms, 495 k-points, 151 bands, k·p interpolation between the k-points): 2.4 min on 4 vCPUs (AMD EPYC)."]}}